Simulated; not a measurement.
{"formula": "LiCmPo2", "space_group": "R-3m", "property": "magnetic ground state among collinear orders", "method": {"name": "r²SCAN+rVV10", "program": "dft", "known_error": "On compounds of Ce, Yb and the actinides in our tests, it told rightly whether a magnet has a net moment or is an antiferromagnet in 29 of 41, and gave moments to 30 of 43 that have no magnetic order."}, "notes": ["The moments are spins alone, and a site's is that within a sphere whose radius is about 0.4 of its atom's shortest bond.", "The values with spin–orbit coupling rest on a further run, with no atom moved and the spins started along c. All the others leave it out.", "Nearly all the compounds of Cm and Po from which the hull is built are copies of like elements' compounds, so a missing competing phase is likelier than usual.", "The ground state's two gaps alone don't show whether spin–orbit coupling has inverted the bands.", "Without spin–orbit coupling, the gap in r²SCAN+rVV10 of a compound of Pb, Bi or Po can be far wider than the real one, as it is in PbTe and Bi₂Te₃.", "With spin–orbit coupling a gap in r²SCAN+rVV10 is usually too narrow, unless the bands are inverted, so it needn't be nearer the real one than the gap without.", "The nearest spins form triangles, whose three spins can't all be opposed. So a non-collinear order, which this search leaves out, may be lower."], "caution": "Some of these results are doubtful; see the notes after them.", "structure": {"cell": {"a": 4.491, "c": 21.646}, "sites": [["Li", "3a", 0, 0, 0], ["Cm", "3b", 0, 0, 0.5], ["Po", "6c", 0, 0, 0.254]], "relaxed_in": "r²SCAN+rVV10", "starting_structure": "a guess, made by putting other elements into another crystal's structure, with its cell estimated from like compounds, by learned potentials and a fit to DFT's volumes"}, "values": {"magnetic_order": "antiferromagnetic", "kind_of_order_is_decided_in_this_method": true, "net_moment_μB_per_formula_unit": 0.0, "site_moments_μB": {"Cm": [6.87, -6.87]}, "with_spin_orbit": {"sizes_of_spin_moments_μB": {"Cm": 6.71}}, "without_it_on_the_same_k_points": {"sizes_of_spin_moments_μB": {"Cm": 6.87}}, "list_of_orders": [{"order": "the ground state's order (spins opposed in 2/3 of the Cm–Cm pairs at 4.49 Å and 1/3 at 7.67 Å)", "energy_meV_per_magnetic_atom": -3.3}, {"order": "spins opposed in 2/3 of the Cm–Cm pairs at 4.49 Å and 2/3 at 7.67 Å", "energy_meV_per_magnetic_atom": -2.9}, {"order": "spins opposed in none of the Cm–Cm pairs at 4.49 Å and all at 7.67 Å", "energy_meV_per_magnetic_atom": -1.4}, {"order": "parallel spins", "energy_meV_per_magnetic_atom": 0}]}, "ground_state": {"method": "r²SCAN+rVV10", "program": "dft", "energy_above_hull_meV_per_atom": 0}, "notes_on_the_results": {"notes": ["By their coarse meshes of k-points, the list's energies can be several meV off.", "Spins are opposed in 2/3 of the Cm–Cm pairs at 4.49 Å. The spins form alternating (101) layers, 3.8 Å apart.", "This is the lowest state found from four collinear starts. The list's distances and energies, per Cm, are from rougher runs with fewer k-points, on the structure relaxed from parallel spins. With the full k-points, and relaxed only where that promised a gain, this state lies 3.2 meV per Cm below parallel spins. Relaxing this order promised next to no gain, so its structure is the one to which the parallel start relaxed."]}}